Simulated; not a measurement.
{"material": "α-In₂Se₃ (fourfold side up) on α-In₂Se₃ (fourfold side down), antiparallel, at −4% biaxial strain", "series": ["α-In₂Se₃ (fourfold side up) on α-In₂Se₃ (fourfold side down), antiparallel: the biaxial strain changes"], "method": "Plane-wave PAW DFT in VASP, with static nuclei and a dipole correction, for a free-standing stack. It's relaxed in r²SCAN+rVV10 at 380 eV and 9×9 k-points, and again in each of rev-vdW-DF2, optB86b-vdW and LDA, on that method's own lattice. The lattice is the lone layer's, with the stated strain (positive is tensile). HSE06-D3(BJ) gives single points on the r²SCAN+rVV10 structures, at 350 eV and 6×6 k-points. Levels are generalised Kohn–Sham ones, on the mesh and the lines of symmetry, or for HSE06 on its mesh and at the main method's edges and valleys. Spin–orbit coupling is left out unless it's named, and starts with spin were tried in r²SCAN+rVV10. Each layer's type of structure is assumed, and it may never have been made in that form. The whole upper layer is shifted along the cell's long diagonal, and at each shift only its mean place in the plane is held. Each stacking keeps its symmetry, which in the hollows is threefold. Barriers and stresses are read from a Fourier series through those energies and slopes. Real bilayers switch by moving their walls, so the barrier gives no coercive field. The FFT grids are set by hand, so that compared runs share them, and VASP warns wherever one is under its accurate size.", "definitions": "In the eclipsed stacking the facing anions lie over each other, and the hollow ones are a third and two thirds of the cell's long diagonal from it. A stacking's letters are its planes' sites from the bottom, with capitals for the anions and a space between layers. Two layers are parallel if the sites run the same way from the first plane of each to its second. The binding energy is against the layers alone on the same lattice, per area of one interface, and a spacing is between the facing planes of atoms. The potential's step is the electrostatic potential in the vacuum above less that below, and so is positive where the dipole points up. An electron's vacuum level is that much higher below than above. The polarisation is the dipole per area, which is ε₀ times the step. The moved electrons are those that cross the middle of a gap as the layers are put together.", "known_errors": ["Against measurements, r²SCAN+rVV10's mean absolute error, as a share of their mean, is 16% for the steps of BN's and four dichalcogenides' parallel stacks of 2 to 6 layers (chiefly Wang et al., arXiv:2108.07659, and Cao et al., arXiv:2407.20303; 14 values, mostly too low; 18% in changes between like cases, with 13 of 16 the right way; mark met); 2.8% for a BN bilayer's steps up to 1.7 GPa (arXiv:2609.30491; 5 values, mostly too high; 13% in changes between like cases, with 10 of 10 the right way; mark met); 6% for the splittings at K between the layers of WSe₂ (2 values; 36% in changes between like cases, with 1 of 1 the right way; mark met); 7% for bilayers' shear modes (10 values, mostly too low; 29% in changes between like cases, with 4 of 4 the right way; mark met); 6% for their breathing modes (7 values, mostly too low; 48% in changes between like cases, with 5 of 5 the right way; mark met); 51% for a shear wall's width in WS₂ (Weston et al., arXiv:1911.12664, who don't define it; 1 value, too high; mark missed); 0.3% for hexagonal layers' lattice constants, against their bulk crystals' (11 values, mostly too high; 2.2% in changes between like cases, with 53 of 53 the right way; mark met); 1.6% for the distances between layers' middles, against their bulk crystals' (13 values, mostly too high; 3.4% in changes between like cases, with 67 of 67 the right way; mark met). The marks are our own, and were set beforehand.", "Barriers and binding energies weren't checked against measurements. In an early sample of these bilayers, the bridge's energy differs from the RPA's by 6% (40 cases, and 30% at worst) in r²SCAN+rVV10, and by 77% (40 cases, mostly above, and 124% at worst) in HSE06-D3(BJ). Neither the RPA nor HSE06-D3(BJ) has its own spacings, on which that energy depends steeply.", "The LDA has no long-range dispersion. Its binding energies in an early sample of bilayers differ from r²SCAN+rVV10's by 34% (144 cases, mostly below, and 50% at worst).", "In an early sample, Quantum ESPRESSO differs from VASP by 7% (47 cases, mostly below, and at worst −9.9 against +1.9 mV) in the step, and 11% (56 cases, mostly below, and 18% at worst) in the bridge's energy. Each such percentage is the sum of the differences' sizes over the sum of the values'. A later case can differ by more than the sample's worst.", "A Janus layer's own step differs between the codes through Quantum ESPRESSO's potentials, which were made for PBE. In one MoSSe layer its step is 11% under VASP's with PseudoDojo's and 5% over with SG15's, while harder potentials move VASP's by under 2%.", "Band edges and gaps weren't checked against measurements. These methods' gaps, HSE06's included, are usually under a free layer's quasiparticle gap.", "Sliding needn't be the easiest way out of a hollow, since a layer of this type can also change into its β form. "], "doubts": ["Some of these results are doubtful; see the notes after them."], "layers_from_the_bottom": [{"layer": "α-In₂Se₃ (fourfold side down)", "structure": "of α-In₂Se₃'s type", "r²SCAN+rVV10": {"own_lattice_constant_A": 4.028, "strain_percent": -4.0, "size_of_its_own_step_V": 1.411}}, {"layer": "α-In₂Se₃ (fourfold side up)", "structure": "of α-In₂Se₃'s type", "r²SCAN+rVV10": {"own_lattice_constant_A": 4.028, "strain_percent": -4.0, "size_of_its_own_step_V": 1.411}}], "symmetry": "The two hollow stackings are each other's mirror images, with the same energy and opposite dipoles. So only the first is listed, and the bridge and the eclipsed stacking have no vertical dipole.", "lattice_constant_A": {"r²SCAN+rVV10": 3.867, "rev-vdW-DF2": 3.894, "optB86b-vdW": 3.885, "LDA": 3.822}, "binding_energy_in_the_lower_hollow_meV_per_A2": {"r²SCAN+rVV10": 16.59, "LDA": 10.85}, "stackings": {"first hollow": {"sites": "AbBcA BaCcB", "spacing_A": {"r²SCAN+rVV10": 3.151, "rev-vdW-DF2": 3.022, "optB86b-vdW": 3.028, "LDA": 2.884}, "potential's_step_mV": {"r²SCAN+rVV10": 12.7, "rev-vdW-DF2": 21.8, "optB86b-vdW": 20.6, "LDA": 27.0, "HSE06-D3(BJ)": 11.4}, "upward_force_left_on_the_upper_layer_eV_per_A_per_cell": {"HSE06-D3(BJ)": -0.113}, "electrons_moved_up_1e12_per_cm2": {"r²SCAN+rVV10": [-0.4]}, "rise_of_the_mean_potential_at_the_atoms_between_the_layers_mV": {"r²SCAN+rVV10": 13.0, "rev-vdW-DF2": 22.9, "rev-vdW-DF2 with spin–orbit coupling": 23.4, "optB86b-vdW": 21.5, "LDA": 28.5, "HSE06": 11.2}, "shear_mode_of_rigid_layers_per_cm": {"r²SCAN+rVV10": 11.1, "optB86b-vdW": 11.5, "LDA": 12.3}, "breathing_mode_of_rigid_layers_per_cm": {"r²SCAN+rVV10": 20.9, "rev-vdW-DF2": 21.0, "optB86b-vdW": 21.0, "LDA": 22.3}, "gap_eV": {"r²SCAN+rVV10": 1.022, "rev-vdW-DF2": 0.485, "optB86b-vdW": 0.513, "LDA": 0.484, "HSE06": 1.382}, "valence_and_conduction_edges_against_the_vacuum_above_eV": {"r²SCAN+rVV10": [-4.933, -3.911], "rev-vdW-DF2": [-4.927, -4.442], "optB86b-vdW": [-4.872, -4.359], "LDA": [-4.784, -4.3], "HSE06": [-5.135, -3.753]}, "their_places": {"r²SCAN+rVV10": ["0.17 of the way from Γ to M, with 55% and 45% on the layers from the bottom", "Γ, with 49% and 51% on the layers from the bottom"], "rev-vdW-DF2 with spin–orbit coupling": ["Γ, with 57% and 43% on the layers from the bottom", "Γ, with 48% and 52% on the layers from the bottom"], "HSE06": ["0.17 of the way from Γ to M, with 54% and 46% on the layers from the bottom", "Γ, with 49% and 51% on the layers from the bottom"]}}, "bridge": {"sites": "midway between the hollows", "energy_over_the_first_hollow_meV_per_cell": {"r²SCAN+rVV10": 16.69, "LDA": 18.63, "HSE06-D3(BJ)": 26.18}, "spacing_A": {"r²SCAN+rVV10": 3.264, "LDA": 3.017}, "upward_force_left_on_the_upper_layer_eV_per_A_per_cell": {"HSE06-D3(BJ)": -0.108}}, "eclipsed": {"sites": "AbBcA AcBbA", "energy_over_the_first_hollow_meV_per_cell": {"r²SCAN+rVV10": 82.1, "LDA": 80.0, "HSE06-D3(BJ)": 135.9}, "spacing_A": {"r²SCAN+rVV10": 3.84, "rev-vdW-DF2": 3.742, "optB86b-vdW": 3.737, "LDA": 3.684}, "upward_force_left_on_the_upper_layer_eV_per_A_per_cell": {"HSE06-D3(BJ)": -0.093}}}, "sliding_between_the_hollows": {"change_in_the_step_from_the_first_to_the_second_mV": {"r²SCAN+rVV10": -25.4, "rev-vdW-DF2": -43.6, "optB86b-vdW": -41.3, "LDA": -54.0, "HSE06-D3(BJ)": -22.9}, "half_the_change_in_polarisation_pC_per_m": {"r²SCAN+rVV10": 0.112, "rev-vdW-DF2": 0.193, "optB86b-vdW": 0.183, "LDA": 0.239, "HSE06-D3(BJ)": 0.101}, "methods_agree_on_that_change's_sign": "yes", "barrier_from_the_lower_hollow_meV_per_cell": {"r²SCAN+rVV10": 16.69, "LDA": 18.63}, "barrier_from_the_lower_hollow_meV_per_A2": {"r²SCAN+rVV10": 1.289, "LDA": 1.473}, "largest_shear_stress_out_of_the_lower_hollow_MPa": {"r²SCAN+rVV10": 300.0, "LDA": 345.0}}, "lone_wall_between_opposite_domains": {"model": "These are worked out from each method's sliding curve and the layer's stiffness, by the continuum Frenkel–Kontorova model of two flat sheets that share the strain, and not from a cell with a wall in it. A shear wall runs along the slip, and a tensile one across it. The width is the slip over its steepest gradient.", "layer's_C11_and_C12_N_per_m": {"r²SCAN+rVV10": [96.7, 43.3], "rev-vdW-DF2": [84.4, 38.3], "optB86b-vdW": [85.5, 38.7], "LDA": [90.8, 42.9]}, "shear_wall's_energy_eV_per_nm": {"r²SCAN+rVV10": 0.658, "optB86b-vdW": 0.626, "LDA": 0.66}, "shear_wall's_width_nm": {"r²SCAN+rVV10": 4.01, "optB86b-vdW": 3.62, "LDA": 3.52}, "tensile_wall's_energy_eV_per_nm": {"r²SCAN+rVV10": 1.251, "optB86b-vdW": 1.197, "LDA": 1.285}, "tensile_wall's_width_nm": {"r²SCAN+rVV10": 7.64, "optB86b-vdW": 6.91, "LDA": 6.84}}, "r²SCAN+rVV10_along_the_long_diagonal": {"shift_from_the_eclipsed_stacking_A": [0.0, 2.232, 2.79, 3.349], "energy_meV_per_cell": [82.1, 0.0, 8.44, 16.69], "spacing_A": [3.84, 3.151, 3.195, 3.264], "potential's_step_mV": [0.0, 12.7, 15.1, 0.0]}, "r²SCAN+rVV10_structure_in_the_first_hollow": {"cell_A": [[3.3486, -1.9333, 0.0], [3.3486, 1.9333, 0.0], [0.0, 0.0, 32.0]], "fractional_positions": {"Se": "0.0000 0.0000 0.2332; 0.3333 0.3333 0.3532; 0.0000 0.0000 0.4508; 0.3333 0.3333 0.5492; 0.6667 0.6667 0.6468; 0.3333 0.3333 0.7668", "In": "0.3333 0.3333 0.2750; 0.6667 0.6667 0.4073; 0.0000 0.0000 0.5927; 0.6667 0.6667 0.7250"}}, "notes_on_the_results": {"doubts": ["A layer's own planes slip into another stacking at these shifts from the eclipsed one, with these energies a cell over the first hollow: in r²SCAN+rVV10 at 1.1 Å (−90 meV); in rev-vdW-DF2 at 1.1 Å (−100 meV); in optB86b-vdW at 1.1 Å (−114 meV); in LDA at 1.1 Å (−117 meV). Holding its mean place shears it, which can set that off. Those points are left out below, and where one lies between the hollows no barrier, stress or wall is given. In the hollows the layers may keep their form only by symmetry."]}, "run_times": ["r²SCAN+rVV10 relaxation in VASP, 8 runs (5 to 10 atoms): 84 to 503 s each on 8 vCPUs (AMD EPYC, Intel Xeon).", "r²SCAN+rVV10 relaxation in VASP, 7 runs (10 atoms): 453 to 1,950 s each on 16 vCPUs (AMD EPYC, Intel Xeon).", "r²SCAN+rVV10 single point and bands in VASP (10 atoms): 231 s on 16 vCPUs (AMD EPYC).", "r²SCAN+rVV10 single points in VASP (10 atoms): 751 s on 8 vCPUs (AMD EPYC).", "rev-vdW-DF2 relaxation in VASP, 7 runs (5 to 10 atoms): 96 to 436 s each on 8 vCPUs (AMD EPYC, Intel Xeon).", "rev-vdW-DF2 relaxation in VASP, 4 runs (10 atoms): 394 to 1,882 s each on 16 vCPUs (AMD EPYC).", "rev-vdW-DF2 single point and bands in VASP (10 atoms): 214 s on 16 vCPUs (AMD EPYC).", "rev-vdW-DF2 single point and bands with spin–orbit coupling in VASP (10 atoms): 606 s on 32 vCPUs (AMD EPYC).", "rev-vdW-DF2 single points in VASP (10 atoms): 561 s on 8 vCPUs (AMD EPYC).", "optB86b-vdW relaxation in VASP, 11 runs (5 to 10 atoms): 71 to 1,807 s each on 8 vCPUs (AMD EPYC, Intel Xeon).", "optB86b-vdW single point and bands in VASP (10 atoms): 266 s on 8 vCPUs (AMD EPYC).", "optB86b-vdW single points in VASP (10 atoms): 348 s on 8 vCPUs (AMD EPYC).", "LDA relaxation in VASP, 11 runs (5 to 10 atoms): 24 to 1,896 s each on 8 vCPUs (AMD EPYC, Intel Xeon).", "LDA single point and bands in VASP (10 atoms): 191 s on 8 vCPUs (AMD EPYC).", "LDA single points in VASP (10 atoms): 297 s on 8 vCPUs (AMD EPYC).", "HSE06-D3(BJ) single point in VASP, 3 runs (10 atoms): 1,042 to 1,513 s each on 32 vCPUs (AMD EPYC).", "r²SCAN+rVV10 single points with spin in VASP (10 atoms): 834 s on 8 vCPUs (AMD EPYC).", "r²SCAN+rVV10 single points of the layers, together and alone, in VASP (10 atoms): 337 s on 8 vCPUs (AMD EPYC)."]}